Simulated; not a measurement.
{"formula": "CeMo3(BO3)4", "space_group": "R32", "property": "magnetic ground state among collinear orders", "method": {"name": "r²SCAN+U (U = 1 eV on Ce and 2.7 eV on Mo)", "program": "dft", "known_error": "On oxides and halides of Ce and uranium we have tested it on only two measured magnets, which are too few to give its error."}, "notes": ["The moments are spins alone, and a site's is that within a sphere whose radius is about 0.4 of its atom's shortest bond. That holds only a third to three quarters of a 4d or 5d ion's spin.", "The electrons with a U may settle in several states, and this is the lowest that a search found in this cell. The moment on Ce is the spin alone, without the orbital moment, which opposes the spin and is usually larger.", "The gap in r²SCAN+U may be too narrow, but a U on Mo or W can also open a gap in a crystal that is really a metal."], "caution": "Some of these results are doubtful; see the notes after them.", "structure": {"cell": {"a": 9.854, "c": 8.031}, "sites": [["Ce", "3a", 0, 0, 0], ["Mo", "9d", 0.5525, 0, 0], ["B", "3b", 0, 0, 0.5], ["B", "9e", 0.4448, 0, 0.5], ["O", "9e", 0.5853, 0, 0.5], ["O", "9e", 0.8606, 0, 0.5], ["O", "18f", 0.0229, 0.2141, 0.177]], "relaxed_in": "r²SCAN+U (U = 1 eV on Ce and 2.7 eV on Mo)", "starting_structure": "a calculated one from the Alexandria database"}, "values": {"magnetic_order": "antiferromagnetic", "kind_of_order_is_decided_in_this_method": true, "net_moment_μB_per_formula_unit": 0.0, "site_moments_μB": {"Ce": [0.95, -0.95], "Mo": [1.76, -1.76]}, "list_of_orders": [{"order": "the ground state's order (spins opposed in all of the Mo–Mo pairs at 3.31 Å, 1/3 at 4.60 Å and 2/3 of the Ce–Mo pairs at 3.94 Å)", "energy_meV_per_magnetic_atom": -9.2}, {"order": "spins opposed in all of the Mo–Mo pairs at 3.31 Å, all at 4.60 Å and all of the Ce–Mo pairs at 3.94 Å", "energy_meV_per_magnetic_atom": -8.1}, {"order": "spins opposed in 2/3 of the Mo–Mo pairs at 3.31 Å, 2/3 at 4.60 Å and 2/3 of the Ce–Mo pairs at 3.94 Å", "energy_meV_per_magnetic_atom": -6.0}, {"order": "parallel spins", "energy_meV_per_magnetic_atom": 0}, {"order": "Ce opposed to Mo (spins opposed in none of the Mo–Mo pairs at 3.31 Å, none at 4.60 Å and all of the Ce–Mo pairs at 3.94 Å)", "energy_meV_per_magnetic_atom": 1.8}]}, "ground_state": {"method": "r²SCAN+U", "program": "dft", "energy_above_hull_meV_per_atom": 27}, "notes_on_the_results": {"notes": ["By their coarse meshes of k-points, the list's energies can be several meV off.", "Mo spins are opposed in all of the Mo–Mo pairs at 3.31 Å and in 1/3 at 4.60 Å. Ce spins are opposed in 1/3 of the Ce–Ce pairs at 6.29 Å and in 2/3 at 7.81 Å.", "This is the lowest state found from 17 collinear starts. The list's distances and energies, per Ce or Mo atom, are from rougher runs with fewer k-points, on one structure close to the final one. With the two compared states relaxed and with the full k-points, this state lies 6.2 meV per Ce or Mo atom below parallel spins. The list leaves out further states, from +0.2 up.", "A U works against bonds between atoms of Mo or W, and favours moments in their place. In our tests the U stretched the Mo–Mo pairs of four halides 0.6 to 0.7 Å beyond their measured lengths, which r²SCAN alone missed by 0.2 to 0.3. It stretched two other crystals' by 0.2, and left several as they were. In this crystal, atoms of Mo or W have moments, and their polyhedra share edges or faces. Not all such neighbours really bond. But if these do, their moments, their couplings and the gap may be false, and a form with shorter bonds may be more stable. An oxide may also seem much more stable than it is: of 36 with such moments, the U lowered the energy above the hull in 28, and by over 100 meV per atom in 11."]}}